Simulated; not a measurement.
{"series": "β-Hydride elimination from NHMe in In(NHMe)Z2, in the gas", "what_changes": "the ligand Z, which stays", "about": "These values are gathered from the members' own records, and the series may have further members that aren't given here. A pair of members is compared in the methods that have both. The methods disagree on it if two put it in opposite orders, each by more than any stated margin, and it's otherwise too close to tell if one is within that margin. Signs are counted likewise. A percentage is null where the mean size is within the margin. Agreement between methods doesn't show that they're right.", "quantities": [{"quantity": "the reaction's enthalpy at 298 K, in kJ/mol", "methods_and_checks": ["Single points, in Gaussian bases, on PBE0-D3(BJ) structures, with shared vibrational and spin–orbit terms. CCSD(T) is in a triple-zeta basis, with MP2's correction to quadruple zeta. A member may never have been made. The check that follows covers only the members that are marked as within it. On 16 measured enthalpies of reductive elimination (of H2, CH4, SiH4 or a halogen, mostly from groups 13 and 14), ωB97M-V is off by a mean of 11 kJ/mol (3.7%), and passes the marks that were set beforehand."], "members": [{"member": "InH2(NHMe) (Z = H)", "ωB97M-V": 122.4, "PBE0-D3(BJ)": 135.6, "r²SCAN-D4": 133.4, "ωB97M(2)": 127.9, "CCSD(T)": 124.4}, {"member": "InMe2(NHMe) (Z = Me)", "ωB97M-V": 121.7, "PBE0-D3(BJ)": 134.2, "r²SCAN-D4": 131.1, "ωB97M(2)": 126.8, "CCSD(T)": 123.8}, {"member": "InCl2(NHMe) (Z = Cl)", "ωB97M-V": 103.4, "PBE0-D3(BJ)": 116.1, "r²SCAN-D4": 111.3, "ωB97M(2)": 109.1, "CCSD(T)": 105.2}, {"member": "In(NHMe)3 (Z = NHMe, methylamido)", "ωB97M-V": 90.7, "PBE0-D3(BJ)": 103.4, "r²SCAN-D4": 97.8, "ωB97M(2)": 94.7, "CCSD(T)": 92.7}], "agreement": {"margin": 4.0, "all methods": {"on_each_member's_sign": {"agree": 4, "disagree": 0}, "on_each_pair's_order": {"agree": 5, "disagree": 0, "too_close_to_tell": 1}}, "PBE0-D3(BJ) against ωB97M-V": {"on_each_member's_sign": {"agree": 4, "disagree": 0}, "on_each_pair's_order": {"agree": 5, "disagree": 0, "too_close_to_tell": 1}, "mean_difference": 12.8, "mean_absolute_difference_as_percent_of_the_mean_size": 11.7, "mean_absolute_difference_in_changes_between_members_as_percent_of_their_mean_size": 1.9}, "r²SCAN-D4 against ωB97M-V": {"on_each_member's_sign": {"agree": 4, "disagree": 0}, "on_each_pair's_order": {"agree": 5, "disagree": 0, "too_close_to_tell": 1}, "mean_difference": 8.85, "mean_absolute_difference_as_percent_of_the_mean_size": 8.1, "mean_absolute_difference_in_changes_between_members_as_percent_of_their_mean_size": 11.6}, "ωB97M(2) against ωB97M-V": {"on_each_member's_sign": {"agree": 4, "disagree": 0}, "on_each_pair's_order": {"agree": 5, "disagree": 0, "too_close_to_tell": 1}, "mean_difference": 5.07, "mean_absolute_difference_as_percent_of_the_mean_size": 4.6, "mean_absolute_difference_in_changes_between_members_as_percent_of_their_mean_size": 4.9}, "CCSD(T) against ωB97M-V": {"on_each_member's_sign": {"agree": 4, "disagree": 0}, "on_each_pair's_order": {"agree": 5, "disagree": 0, "too_close_to_tell": 1}, "mean_difference": 1.97, "mean_absolute_difference_as_percent_of_the_mean_size": 1.8, "mean_absolute_difference_in_changes_between_members_as_percent_of_their_mean_size": 0.8}}}, {"quantity": "the saddle point's enthalpy over the separate reactants at 298 K, in kJ/mol", "methods_and_checks": ["Single points, in Gaussian bases, on PBE0-D3(BJ) structures, with shared vibrational and spin–orbit terms. CCSD(T) is in a triple-zeta basis, with MP2's correction to quadruple zeta. A member may never have been made. The check that follows covers only the members that are marked as within it. A check on 9 measured activation energies (of β-hydride elimination from alkyls of B, Al and Ga, and of the decay of SiH4, Si2H6 and GeH4) missed its marks, as only 5 gave a saddle in PBE0. With ωB97M-V added for such saddles, 9 of the same cases give one, and ωB97M-V is off by a mean of 10 kJ/mol (6.3%), and most on Si2H6, whose saddle lies under its products. Its changes between like molecules are 83% off, and too few are clear for a verdict."], "members": [{"member": "InH2(NHMe) (Z = H)", "ωB97M-V": 142.3, "PBE0-D3(BJ)": 139.2, "r²SCAN-D4": 127.2, "ωB97M(2)": 145.2, "CCSD(T)": 143.6}, {"member": "InMe2(NHMe) (Z = Me)", "ωB97M-V": 141.2, "PBE0-D3(BJ)": 138.0, "r²SCAN-D4": 124.8, "ωB97M(2)": 143.6, "CCSD(T)": 141.8}, {"member": "InCl2(NHMe) (Z = Cl)", "ωB97M-V": 164.0, "PBE0-D3(BJ)": 162.0, "r²SCAN-D4": 151.0, "ωB97M(2)": 166.6, "CCSD(T)": 166.2}, {"member": "In(NHMe)3 (Z = NHMe, methylamido)", "ωB97M-V": 165.7, "PBE0-D3(BJ)": 161.7, "r²SCAN-D4": 146.3, "ωB97M(2)": 168.4, "CCSD(T)": 165.9}], "agreement": {"margin": 4.0, "all methods": {"on_each_member's_sign": {"agree": 4, "disagree": 0}, "on_each_pair's_order": {"agree": 4, "disagree": 0, "too_close_to_tell": 2}}, "PBE0-D3(BJ) against ωB97M-V": {"on_each_member's_sign": {"agree": 4, "disagree": 0}, "on_each_pair's_order": {"agree": 4, "disagree": 0, "too_close_to_tell": 2}, "mean_difference": -3.08, "mean_absolute_difference_as_percent_of_the_mean_size": 2.0, "mean_absolute_difference_in_changes_between_members_as_percent_of_their_mean_size": 6.4}, "r²SCAN-D4 against ωB97M-V": {"on_each_member's_sign": {"agree": 4, "disagree": 0}, "on_each_pair's_order": {"agree": 4, "disagree": 0, "too_close_to_tell": 2}, "mean_difference": -16.0, "mean_absolute_difference_as_percent_of_the_mean_size": 10.4, "mean_absolute_difference_in_changes_between_members_as_percent_of_their_mean_size": 21.5}, "ωB97M(2) against ωB97M-V": {"on_each_member's_sign": {"agree": 4, "disagree": 0}, "on_each_pair's_order": {"agree": 4, "disagree": 0, "too_close_to_tell": 2}, "mean_difference": 2.65, "mean_absolute_difference_as_percent_of_the_mean_size": 1.7, "mean_absolute_difference_in_changes_between_members_as_percent_of_their_mean_size": 1.7}, "CCSD(T) against ωB97M-V": {"on_each_member's_sign": {"agree": 4, "disagree": 0}, "on_each_pair's_order": {"agree": 4, "disagree": 0, "too_close_to_tell": 2}, "mean_difference": 1.08, "mean_absolute_difference_as_percent_of_the_mean_size": 0.7, "mean_absolute_difference_in_changes_between_members_as_percent_of_their_mean_size": 7.0}}}]}